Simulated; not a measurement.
{"formula": "SrTcPH", "space_group": "P4/nmm", "property": "relaxed structure and formation energy", "method": {"name": "r²SCAN", "program": "dft", "known_error": "On compounds other than oxides and halides in our tests, it missed measured formation enthalpies by 0.06 eV per atom and volumes by 1.6% on average. Its competing phases and elements may have used any of our builds. Put on one zero, their energies agreed within 0.13 meV per atom in nine of ten, but about one magnetic run in fifty ended in another state."}, "notes": ["A learned potential took the relaxation's first steps, and DFT finished it. No distortion of lower symmetry was looked for, except any that an order of spins or orbitals brings, so the crystal may be unstable against one.", "The hull is built from a list of measured and predicted phases of these elements, in the same method. Most of those were relaxed by a learned potential and then loosely by DFT, which in a few left the potential's cell as it was.", "In our tests the cohesive energies of 22 transition metals missed by 0.4 eV per atom on average, and a compound carries its elements' errors in proportion.", "The density takes Tc's mass number as 98.", "The states at the Fermi level are averaged over about 0.1 eV.", "The formation energy leaves out zero-point energy, which matters with so much hydrogen.", "The formation energy is relative to fcc Sr (ferromagnetic in r²SCAN, unlike the real metal; the moments lower that metal by about 8 meV per Sr atom), hcp Tc, black P (measured enthalpies usually start from red P or else from white P, which lies higher) and H₂ molecules.", "Our list of phases has no other structure of this formula, so none was compared.", "Technetium has no stable isotope, so this crystal is radioactive."], "structure": {"origin_choice": 2, "cell": {"a": 3.955, "c": 8.889}, "sites": [["Sr", "2c", 0.25, 0.25, 0.3416], ["Tc", "2a", 0.75, 0.25, 0], ["P", "2c", 0.25, 0.25, 0.849], ["H", "2b", 0.75, 0.25, 0.5]], "relaxed_in": "r²SCAN", "before_relaxation": {"source": "a calculated one from the Alexandria database", "space_group": "P4/nmm", "origin_choice": 2, "cell": {"a": 4.029, "c": 8.667}, "sites": [["Sr", "2c", 0.25, 0.25, 0.3412], ["Tc", "2a", 0.75, 0.25, 0], ["P", "2c", 0.25, 0.25, 0.8518], ["H", "2b", 0.75, 0.25, 0.5]]}}, "values": {"formation_energy_eV_per_atom": -0.804, "energy_above_hull_meV_per_atom": 0, "cohesive_energy_eV_per_atom": 4.25, "band_gap_eV": 0.0, "states_at_fermi_level_per_eV_per_atom": 0.42, "unenhanced_sommerfeld_coefficient_mJ_per_K2_per_mol_of_atoms": 0.98, "density_g_per_cm3": 5.2, "volume_Å3_per_atom": 17.38, "magnetic_order": "none", "dimensions_of_bonding": 3, "is_polar": false, "nearest_neighbours_Å": {"Tc–P": 2.39, "Sr–H": 2.43}, "neighbours": {"Sr": "4 H at 2.43 Å and 4 P at 3.27 Å [SrH₄P₄ square antiprism]", "Tc": "4 P at 2.39 Å and 4 Tc at 2.80 Å [TcP₄ tetrahedron]", "P": "4 Tc at 2.39 Å and 4 Sr at 3.27 Å", "H": "4 Sr at 2.43 Å"}, "shortest_distances_of_other_pairs_Å": {"Sr–Tc": 3.62, "Sr–Sr": 3.95}, "lowest_mixture_of_other_formulas": [{"formula": "SrTc2P2", "space_group": "I4/mmm", "share_of_atoms": 0.625, "formation_energy_eV_per_atom": -0.846, "structure_is_by_analogy": true}, {"formula": "SrH2", "space_group": "Pnma", "share_of_atoms": 0.375, "formation_energy_eV_per_atom": -0.661, "structure_is_from": "the Materials Project"}], "energy_above_that_mixture_meV_per_atom": -27}, "notes_on_the_results": {"notes": ["Through its 4 P and 4 H, Sr shares faces with 4 Sr, edges with 4 Sr and 4 Tc, and corners with 4 Sr and 8 Tc. Through its 4 P, Tc shares edges with 4 Sr and 4 Tc, and corners with 8 Sr and 4 Tc (Tc–P–Tc 112°).", "The relaxed crystal is itself among the listed phases, one from Alexandria.", "No lower state came from starting with parallel or opposed spins."]}, "run_times": {"relaxation_and_ground_state": ["The learned potential PET-MAD, first guess at the structure, which DFT may not use (8 atoms): 7 s on 4 vCPUs (AMD EPYC).", "r²SCAN single point, 7 runs: from 4 s (8 atoms, 256 k-points, light settings) to 14 s (16 atoms, 128 k-points, spin-polarised, light settings) on 4 vCPUs (AMD EPYC), summing to 55 s.", "r²SCAN single point, 2 runs (16 atoms, 128 k-points, spin-polarised, light settings): 4 to 13 s each on 16 vCPUs.", "r²SCAN relaxation (8 atoms, 294 k-points, 8 steps): 10 s on 4 vCPUs (AMD EPYC).", "r²SCAN single point with band energies (8 atoms, 294 k-points, bands at 160 k-points): 7 s on 4 vCPUs (AMD EPYC).", "Together these used 9.8 vCPU-minutes."]}}